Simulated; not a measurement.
{"formula": "Na2MoO2F4", "space_group": "P2_1/c", "property": "elastic stiffness", "method": {"name": "r²SCAN, from the stresses under strains of about 1% with the atoms relaxed, at 0 K", "program": "dft", "known_error": "In our tests of r²SCAN on semiconductors and insulators without moments, the bulk modulus was typically 6% from the measured one (167 crystals), and the shear modulus 4%, mostly too high (57)."}, "notes": ["The constants are the independent ones, in Voigt's notation, with x along a and y in the plane of a and b.", "The first three moduli are a polycrystal's, as Hill's means of Reuss's and Voigt's bounds, and they give the sound speeds and the Debye temperature. The hydrostatic bulk modulus is a single crystal's, in the limit of zero pressure. The minimum conductivity is Cahill's estimate of what vibrations alone would carry in the same solid fully disordered, at high temperature, and isn't the crystal's.", "An elastically stable crystal can still have unstable vibrations.", "The remaining notes are on the crystal's structure and ground state.", "In a wide-gap oxide of Ti, V, Nb, Ta, Mo or W, the gap in r²SCAN is typically 0 to 15% below the measured edge of absorption, by our tests."], "caution": "Some of these results are doubtful; see the notes after them.", "structure": {"cell": {"a": 5.483, "b": 5.68, "c": 16.327, "beta": 91.35}, "sites": [["Na", "4e", 0.2276, 0.2233, 0.119], ["Na", "4e", 0.2399, 0.7205, 0.7492], ["Mo", "4e", 0.2783, 0.2219, 0.3824], ["O", "4e", 0.1685, 0.2368, 0.4785], ["O", "4e", 0.4503, 0.6309, 0.6108], ["F", "4e", 0.0159, 0.5339, 0.1644], ["F", "4e", 0.0863, 0.0169, 0.8374], ["F", "4e", 0.3554, 0.172, 0.2563], ["F", "4e", 0.409, 0.5917, 0.8879]], "relaxed_in": "r²SCAN", "starting_structure": "a calculated one from the Materials Cloud three-dimensional crystals database, as copied in the data set Massive Atomic Diversity"}, "values": {"bulk_modulus_GPa": 26.9, "shear_modulus_GPa": 13.8, "young_modulus_GPa": 35.5, "poisson_ratio": 0.28, "elastically_stable": true, "elastic_constants_GPa": {"C11": 47.9, "C12": 23.8, "C13": 9.3, "C22": 55.2, "C23": 11.8, "C33": 54.6, "C44": 7.5, "C55": 7.2, "C66": 29.1, "C15": 0.9, "C25": 0.1, "C35": 5.5, "C46": -1.2}, "density_g_per_cm3": 3.27, "hydrostatic_bulk_modulus_GPa": 26.3, "bulk_modulus_bounds_GPa": [26.3, 27.5], "shear_modulus_bounds_GPa": [11.4, 16.3], "universal_anisotropy_index": 2.2, "bulk_over_shear_modulus": 1.94, "young_moduli_along_x_y_z_GPa": [37.3, 42.2, 47.6], "linear_compressibilities_along_x_y_z_per_TPa": [13.7, 8.94, 15.4], "longitudinal_sound_speed_km_per_s": 3.73, "transverse_sound_speed_km_per_s": 2.06, "mean_sound_speed_km_per_s": 2.29, "debye_temperature_K": 283, "minimum_lattice_thermal_conductivity_W_per_m_K": 0.75}, "ground_state": {"method": "r²SCAN", "program": "dft", "energy_above_hull_meV_per_atom": 0, "magnetic_order": "none"}, "notes_on_the_results": {"notes": ["The crystal is so anisotropic that its polycrystal's shear modulus, and what follows from that, is only a rough guide."]}, "run_times": {"this_property": ["r²SCAN relaxation in a fixed cell for the elastic constants, 9 runs (36 atoms, 36 k-points): from 23 s to 58 s (both of those: 6 steps) on 16 vCPUs, summing to 5.0 min."]}}